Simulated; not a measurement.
{"formula": "Ag2In2TeS3", "space_group": "C2", "property": "orbital make-up of the electronic states", "method": {"name": "r²SCAN+rVV10, with Löwdin's projections of the states", "program": "our DFT code", "known_error": "In our tests on 61 crystals, our DFT code and VASP agreed within 0.05 eV on a centre and 1 point on a share nine times in ten, but another choice of orbitals often changes a share by 10 to 60% of itself, and typically moves a centre by 0.1 eV, or by 0.3 for an early metal's d and 0.7 for a metal's p."}, "notes": ["Our DFT code projects the states on free atoms' orbitals, made orthogonal by Löwdin's method, and our own script averages over energy, so counts and shares are approximate.", "A shell's centre is the mean energy of the middle 80% of its filled states, over all its element's atoms, and its marks are the means around their 10% and 90% points. Its count includes its share of the bonds, so a formally empty shell has one too.", "Energies are from the valence-band top, and states are counted down to −12 eV, or −17 for In 5s, In 5p, Te 5s, Te 5p and S 3p. A shell may have gaps between its marks, so its centre is a mean and needn't be a level. Weight in a distant band can pull a mark far out, and the centre too.", "The shares of the highest filled and the lowest empty state are means over any states that are degenerate with them. Those within 0.3 eV can differ, since a flatter band nearby can outweigh that state.", "These states are calculated without spin–orbit coupling, which would split In 5p and Te 5p.", "The remaining notes are on the crystal's structure and ground state.", "r²SCAN+rVV10 puts Cu's and Ag's filled d levels too high, so such a compound's gap is typically 0.6 to 1.1 eV too narrow, and can close."], "caution": "Some of these results are doubtful; see the notes after them.", "structure": {"cell": {"a": 13.008, "b": 5.934, "c": 6.09, "beta": 116.73}, "sites": [["Ag", "4c", 0.1423, 0, 0.8636], ["In", "4c", 0.1276, 0.4637, 0.3884], ["Te", "2a", 0, 0.7439, 0], ["S", "2b", 0, 0.2299, 0.5], ["S", "4c", 0.2489, 0.2187, 0.2668]], "relaxed_in": "r²SCAN+rVV10", "starting_structure": "a calculated one, made by putting other elements into a structure from the Materials Project or the Crystallography Open Database and relaxing it with the learned potential PET-OMat"}, "values": {"filled_shells": {"Ag 4d": {"electrons_per_atom": 9.8, "centre_eV": -3.21, "lower_mark_eV": -4.3, "upper_mark_eV": -1.4}, "In 5s": {"electrons_per_atom": 1.0, "centre_eV": -6.55, "lower_mark_eV": -12.9, "upper_mark_eV": -3.2}, "In 5p": {"electrons_per_atom": 1.6, "centre_eV": null, "lower_mark_eV": null, "upper_mark_eV": -1.6}, "Te 5s": {"electrons_per_atom": 1.7, "centre_eV": -10.9, "lower_mark_eV": -11.3, "upper_mark_eV": -7.1}, "Te 5p": {"electrons_per_atom": 4.5, "centre_eV": -2.27, "lower_mark_eV": -4.8, "upper_mark_eV": -0.4}, "S 3p": {"electrons_per_atom": 4.8, "centre_eV": -3.14, "lower_mark_eV": -5.5, "upper_mark_eV": -0.8}}, "shares_within_0.3_eV_of_the_valence_band_top_percent": {"S 3p": 38, "Te 5p": 33, "Ag 4d": 23, "In 5p": 2, "the rest": 3}, "shares_within_0.3_eV_of_the_conduction_band_bottom_percent": {"In 5s": 27, "S 3p": 12, "Te 5p": 7, "Te 5s": 4, "In 5p": 2, "Ag 4d": 2, "the rest": 45}, "shares_of_the_highest_filled_state_percent": {"S 3p": 51, "Ag 4d": 24, "Te 5p": 22, "In 5p": 1, "the rest": 2}, "shares_of_the_lowest_empty_state_percent": {"In 5s": 30, "Te 5p": 5, "Te 5s": 5, "S 3p": 5, "In 5p": 2, "Ag 4d": 1, "the rest": 53}}, "ground_state": {"method": "r²SCAN+rVV10", "program": "our DFT code", "energy_above_hull_meV_per_atom": 43, "magnetic_order": "none"}, "notes_on_the_results": {"notes": ["Part of In 5p lies far down, among the s bands, which pull its lower mark down to −12.8 eV, and can pull its centre too, which comes out at −5.58 eV, so neither is given as a value.", "The rest of the states lies in shells that aren't named, such as most elements' outer s, or in no orbital, as between the atoms. At the conduction-band bottom it is so large that the named shells are a poor description. Most metals' empty p shells aren't projected on, so their neighbours' counts and shares take in part of that weight."]}, "run_times": {"this_property": ["Our DFT code, r²SCAN+rVV10 single point with density of states (8 atoms, 6×6×6 k-mesh, 1,210-point k-mesh for the density of states): 57 s on 16 vCPUs (Intel Xeon)."]}}